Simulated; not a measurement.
{"formula": "ScGeF7", "space_group": "P2_1/m", "property": "Seebeck coefficient against doping and temperature", "of": {"carriers": "electrons"}, "method": {"name": "Boltzmann equation at a constant relaxation time, on r²SCAN's bands with spin–orbit coupling", "program": "The DFT code and BoltzTraP2 26.3.1", "known_error": "In our only tests with gaps over 1 eV in r²SCAN, on three oxides and TiCoSb, whose gaps reach 2.2 eV, it fell short of all 14 measured coefficients, typically by a third."}, "notes": ["BoltzTraP2 interpolated the bands from 165 k-points that symmetry leaves distinct, and misses further points near the edges by about 1 meV.", "Each mass is that of one parabolic band with as many electrons and the same conductivity or Seebeck coefficient.", "While one sign of carrier conducts, the coefficient depends on how the relaxation time changes with energy, and not on its length. The second set of values has scattering in proportion to the density of states, which in doped crystals missed measurements by more, nearly always falling short, and sometimes had the wrong sign.", "The highest power factor is sought among the dopings of 10¹⁷ to 10²¹ per cm³ that give the coefficient the carriers' own sign, and leave the Fermi level within 0.5 eV of the gap.", "Doping only moves the Fermi level in the static crystal's bands, which is crude at 10²¹ per cm³. Phonon drag and polarons are left out, and whether the crystal can be so doped or so heated isn't calculated.", "The remaining notes are on the crystal's structure and ground state.", "The gap of a halide in r²SCAN is typically 25 to 35% too narrow, by our tests."], "caution": "Some of these results are doubtful; see the notes after them.", "structure": {"cell": {"a": 5.544, "b": 5.267, "c": 7.853, "beta": 107.21}, "sites": [["Sc", "2e", 0.125, 0.25, 0.2005], ["Ge", "2e", 0.3429, 0.25, 0.7299], ["F", "2a", 0, 0, 0], ["F", "2e", 0.2697, 0.25, 0.4923], ["F", "2e", 0.4185, 0.25, 0.9614], ["F", "4f", 0.1073, 0.0031, 0.7077], ["F", "4f", 0.4206, 0.5091, 0.266]], "relaxed_in": "r²SCAN", "starting_structure": "a guess, made by putting other elements into another crystal's structure, and relaxing or resizing it with learned potentials"}, "values": {"net_doping_per_cm3": [1e+18, 1e+19, 1e+20, 1e+21], "seebeck_coefficient_microvolt_per_K": {"300 K": [-635, -437, -240, -62], "600 K": [-698, -500, -302, -112], "900 K": [-741, -542, -345, -154]}, "seebeck_coefficient_with_scattering_by_density_of_states_microvolt_per_K": {"300 K": [-611, -414, -223, -49], "600 K": [-674, -476, -278, -77], "900 K": [-705, -506, -308, -106]}, "seebeck_coefficient_by_axis_microvolt_per_K": {"best conducting": {"300 K": [-639, -440, -243, -67], "600 K": [-707, -509, -311, -126], "900 K": [-753, -555, -357, -168]}, "second": {"300 K": [-636, -437, -240, -56], "600 K": [-688, -490, -291, -90], "900 K": [-719, -521, -322, -124]}, "third": {"300 K": [-561, -362, -168, -44], "600 K": [-665, -468, -276, -163], "900 K": [-814, -617, -426, -291]}}, "conductivity_over_relaxation_time_1e18_per_ohm_m_s": {"300 K": [0.012, 0.12, 1.1, 10], "600 K": [0.01, 0.1, 1.0, 9.0], "900 K": [0.0086, 0.086, 0.85, 7.5]}, "conductivity_over_relaxation_time_by_axis_1e18_per_ohm_m_s": {"best conducting": {"300 K": [0.018, 0.18, 1.8, 17], "600 K": [0.017, 0.17, 1.7, 16], "900 K": [0.015, 0.15, 1.5, 14]}, "second": {"300 K": [0.015, 0.15, 1.5, 13], "600 K": [0.013, 0.13, 1.3, 11], "900 K": [0.01, 0.1, 1.0, 8.1]}, "third": {"300 K": [0.00094, 0.0092, 0.077, 0.29], "600 K": [0.00051, 0.0051, 0.048, 0.33], "900 K": [0.00046, 0.0046, 0.045, 0.43]}}, "fermi_level_above_the_conduction_band_bottom_eV": {"300 K": [-0.13, -0.07, 0.0, 0.12], "600 K": [-0.31, -0.19, -0.07, 0.1], "900 K": [-0.51, -0.33, -0.15, 0.06]}, "conductivity_mass_in_electron_masses": {"300 K": [2.4, 2.4, 2.5, 2.7], "600 K": [2.7, 2.7, 2.8, 3.1], "900 K": [3.3, 3.3, 3.3, 3.8]}, "seebeck_mass_in_electron_masses": {"300 K": [3.0, 3.0, 2.9, 2.1], "600 K": [2.4, 2.4, 2.4, 2.1], "900 K": [2.3, 2.3, 2.2, 2.1]}, "highest_power_factor_over_relaxation_time_1e10_W_per_m_K2_s": {"300 K": 7.5, "600 K": 13, "900 K": 18}, "doping_at_that_power_factor_per_cm3": {"300 K": 2e+20, "600 K": 4e+20, "900 K": 7e+20}, "seebeck_coefficient_at_that_power_factor_microvolt_per_K": {"300 K": -170, "600 K": -175, "900 K": -178}, "gap_of_these_bands_eV": 6.06}, "ground_state": {"method": "r²SCAN", "program": "dft", "energy_above_hull_meV_per_atom": 0, "magnetic_order": "none"}, "notes_on_the_results": {"notes": ["The bands have a gap of 6.06 eV, against a gap of 6.06 eV without spin–orbit coupling.", "Within 0.3 eV of their bottom, the conduction bands have minima at the zone-boundary point k = (0.5, 0, −0.5) (one valley) and at a point near k = (0.22, 0, −0.04) (2 valleys, 0.29 eV higher). Here k is in the reciprocal axes of the conventional cell. Valleys with a barrier of under 15 meV between them count as one.", "The values without an axis are for grains of all orientations side by side. In so low a symmetry the axes are the conductivity's principal ones, which are found anew at each doping and temperature. It can conduct under 5% as well along the third as it does at best, so the coefficient there is of little use."]}, "run_times": {"this_property": ["r²SCAN+SOC single point with band energies, 2 runs (18 atoms, 48 k-points): 17 s (bands at 56 k-points) and 68 s (bands at 149 k-points) on 16 vCPUs (Intel Xeon).", "BoltzTraP2, band interpolation and Boltzmann transport (18 atoms, 22 bands, 165 irreducible k-points): 9 s on 4 vCPUs (AMD EPYC).", "BoltzTraP2, band interpolation and search for valleys (18 atoms, 22 bands, 165 irreducible k-points): 3 s on 4 vCPUs (AMD EPYC).", "Together these used 23 vCPU-minutes."]}}